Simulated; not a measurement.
{"property": "XPS core-level shifts at a defect", "host": "wurtzite AlN", "formula": "AlN", "space_group": "P6_3mc", "defect": "Hf on a site of Al next to O on a site of N", "symbol": "Hf_Al–O_N(-2)", "charge": -2, "series": ["Core-level shifts of Hf in wurtzite AlN", "Core-level shifts of O in wurtzite AlN", "Core-level shifts of the host's atoms around a guest on a site of Al next to O on a site of N in wurtzite AlN"], "method": "Every value is calculated by DFT, and not measured, in the plane-wave PAW program VASP 6.6.1. The cell has 160 sites, on a lattice from r²SCAN in our DFT code, with one mean-value k-point, a cutoff of 410 eV and the PAW files Al_GW, Hf_sv_GW, N and O. The start is the lowest state of this charge in an earlier search of many sites, shapes and spins, in r²SCAN and HSE06. Its relaxation is in the meta-GGA r²SCAN, as a closed shell. That state's bonds, charges and core levels are used to choose at most three atoms, within 5.5 Å of the defect. On that structure, r²SCAN, the screened hybrid HSE06 and the GGA PBEsol give each one's binding energy as the difference of two total energies (ΔSCF), without and with a whole core hole. Its electron leaves the cell, the valence electrons relax, and the atoms and the other core electrons are held. The hole has no spin, and there is no spin–orbit coupling. Such an energy holds a constant of the PAW file, so only its shift is given, from a reference in the same supercell. Our own code aligns each cell with the perfect one by its far atoms' core levels, and takes out the potential of a charged defect's images, as Kumagai and Oba's point charges (Phys. Rev. B 89, 195205) in the crystal's calculated static permittivity. Bader charges are from critic2, with the smooth valence density summed in the whole density's basins, so they can differ from all-electron ones. The warm-ups start from neutral atoms' density, which in a charged cell draws a harmless warning from VASP's mixer (BRMIX).", "definitions": "A positive shift is to a higher binding energy. It's that between two peaks of one sample, with one Fermi level, in the limit of few defects. A defect that moves the Fermi level also moves all the peaks together, which isn't counted. A charged defect's own potential is counted, with no screening by free carriers or by a nearby defect of the other sign. The initial-state part is from the Kohn–Sham core level in the ground state, and the screening part is the rest, which is negative where the electrons screen the hole better than at the reference. The final state is the one that an SCF with a closed shell reached, and there are no satellites, widths or intensities. Few atoms lie beside a dilute defect, so a shift doesn't show that its peak could be seen. A small v is a vacancy.", "lab_check": "This method missed its lab check, whose mark was a mean miss of 25%. On 36 shifts of a host's atom with one or two known bonds changed, r²SCAN's mean miss was 0.63 eV, or 56% of the measured shifts' mean size (59% in HSE06 and 52% in PBEsol). Of the 34 that were measured at 0.3 eV or more, it gave 33 the right sign and 1 almost no shift, but it gave the smaller shift of Si–H in silicon the wrong sign. All are lines of O, C, Si, Ge or As, so no metal's line was checked, and none was measured at a lone defect in a bulk crystal. They are of the same bond at a surface, at an interface or in a film, where its strain, screening and charge differ. Our shift was too large in 13 of the 14 where our defect was charged (mostly O–H), and too small in 15 of the 22 where it was neutral. On 6 shifts between two forms of a guest, mostly in heavily doped or implanted samples, r²SCAN's mean miss was 2.55 eV (89%), with every sign right. Most of that miss is from two shifts in SiO₂ between forms of opposite charge, which it made about 2.5 times too large.", "known_error": "In our tests in r²SCAN, a cell about twice as large moved 35 shifts at 16 charged defects by a mean 0.02 eV (1.5% of their mean size) and at most 0.08, and 12 shifts at 6 neutral ones by a mean 0.04 eV (6%) and at most 0.15, at a deep defect in silicon. A cutoff of 600 eV with harder PAW files for the light elements moved 20 shifts by a mean 0.01 eV (0.7%). Like atoms' core levels in the perfect cells differ by up to 0.04 eV, and mostly by under 0.01, so a shift of under 0.1 eV means little. Searching 61 defects again, with three times the random moves, found a lower state at 7 of their 183 stable charges (4%).", "notes": ["In our tests on a few gas molecules, this PAW file for Hf, with its frozen core, made Hf 4f shifts from the HfO₂ molecule's line about 0.3 eV (19%) larger than all-electron ΔSCF's in PySCF.", "In our tests on a few gas molecules, the frozen core of this PAW file for Al put two Al 2p shifts a mean 0.15 eV (12%) off all-electron ΔSCF's in PySCF."], "lines": [{"line": "Hf 4f", "atom": "Hf1", "which": "the defect's own Hf", "neighbours_in_r²SCAN": "1 O at 2.09 Å and 3 N at 2.12 to 2.15 Å", "Bader_charge_in_r²SCAN_e": 1.32, "against": "the line of Hf_Al(+1) in the same crystal", "shift_eV": {"r²SCAN": -2.99, "HSE06": -3.04, "PBEsol": -2.74}, "agreement_between_methods": "The three methods agree on the sign. They span 0.30 eV, or 10% of their mean size.", "parts_in_r²SCAN_eV": {"initial_state": -2.42, "screening": -0.57}, "alignment_and_images_included_in_r²SCAN_eV": -1.21, "reference_sites_in_r²SCAN": [{"neighbours": "5 N at 2.02 to 2.92 Å", "Bader_charge_e": 2.23}]}, {"line": "O 1s", "atom": "O2", "which": "the defect's own O", "neighbours_in_r²SCAN": "3 Al at 1.78 to 1.99 Å, 1 Hf at 2.09 Å and 1 N at 2.31 Å", "Bader_charge_in_r²SCAN_e": -1.68, "against": "the line of O_N(+1) in the same crystal", "shift_eV": {"r²SCAN": -4.32, "HSE06": -4.29, "PBEsol": -4.01}, "agreement_between_methods": "The three methods agree on the sign. They span 0.31 eV, or 7% of their mean size.", "parts_in_r²SCAN_eV": {"initial_state": -4.17, "screening": -0.15}, "alignment_and_images_included_in_r²SCAN_eV": -1.13, "reference_sites_in_r²SCAN": [{"neighbours": "4 Al at 1.95 to 1.98 Å", "Bader_charge_e": -1.74}]}, {"line": "Al 2p", "atom": "Al5", "which": "the Al whose bonds the defect changes most, or one of several such, which is on or near a site of its own, 1.9 Å from the nearest part of the defect", "neighbours_in_r²SCAN": "1 O at 1.88 Å and 3 N at 1.95 to 1.97 Å", "Bader_charge_in_r²SCAN_e": 2.12, "against": "the line of Al in the perfect crystal", "shift_eV": {"r²SCAN": -1.43, "HSE06": -1.41, "PBEsol": -1.36}, "agreement_between_methods": "The three methods agree on the sign. They span 0.07 eV, or 5% of their mean size.", "parts_in_r²SCAN_eV": {"initial_state": -0.94, "screening": -0.49}, "alignment_and_images_included_in_r²SCAN_eV": -0.7, "reference_sites_in_r²SCAN": [{"neighbours": "4 N at 1.89 to 1.90 Å", "Bader_charge_e": 2.4}]}], "structure_in_r²SCAN": {"shape": "One Hf lies on a 4-fold site of Al, with 1 O at 2.09 Å and 3 N at 2.12 to 2.15 Å. One O lies between the sites, with 3 Al at 1.78 to 1.99 Å, 1 Hf at 2.09 Å and 1 N at 2.31 Å. A 4-fold site of N is empty, 1.64 Å from the Hf and 1.51 Å from the O. Those two atoms are 2.09 Å apart.", "largest_force_eV_per_Å": 0.03, "triplet_above_the_closed_shell_at_this_structure_and_k_point_eV": 0.65, "nearest_and_most_shifted_atoms": {"columns": "atom, x, y and z (Å from the defect's middle), Bader charge (e), and initial-state shift (eV; Al 2p, Hf 4f, N 1s and O 1s) from its own site in the perfect crystal, or for one of the defect's own atoms from its reference", "rows": ["Hf1 1.001 0.102 0.549 +1.32 -2.42", "O2 -0.634 0.586 -0.656 -1.68 -4.17", "Al3 -0.323 -2.377 0.658 +1.35 -1.27", "Al4 -0.347 -0.728 -1.824 +2.25 -1.07", "Al5 -1.831 0.276 0.764 +2.12 -0.94", "Al6 -1.817 1.842 -1.643 +2.42 -0.70", "N7 2.877 -0.767 0.076 -2.26 -0.86", "N8 1.202 2.182 0.111 -2.23 -1.11", "N9 1.227 0.228 2.687 -2.28 -0.88", "N10 -2.035 2.169 0.265 -2.37 -1.63", "N11 -1.990 0.131 -2.534 -2.37 -1.58", "Al12 1.161 2.010 -1.783 +2.40 -0.76", "N13 1.256 0.214 -2.416 -2.40 -0.86", "Al14 -0.412 2.960 0.728 +2.39 -0.93", "N15 -0.380 2.894 -2.385 -2.40 -0.89", "Al16 -0.408 -0.680 3.025 +2.38 -0.93", "N17 -0.354 -2.543 2.629 -2.42 -1.10", "N18 1.230 -3.454 0.127 -2.42 -1.10", "N19 -2.018 0.278 2.703 -2.44 -1.21", "Al20 -3.555 2.978 0.753 +2.39 -1.20"]}, "references": {"Hf_Al(+1)": "One Hf lies on a 4-fold site of Al, with 5 N at 2.02 to 2.92 Å.", "O_N(+1)": "One O lies on a 4-fold site of N, with 4 Al at 1.95 to 1.98 Å."}, "primitive_cell_Å": ["3.1071 0.0000 0.0000", "-1.5536 2.6908 0.0000", "0.0000 0.0000 4.9789"], "supercell_matrix": [[-4, 0, 0], [1, -2, 2], [2, 5, 0]], "nearest_image_Å": 12.4}, "run_times": ["r²SCAN relaxation in VASP, with core levels and a triplet's single point, 3 runs (160 atoms): 496 to 933 s each on 16 vCPUs (AMD EPYC, Intel Xeon).", "r²SCAN relaxation of the perfect cell in VASP, with core levels (160 atoms): 205 s on 16 vCPUs (AMD EPYC).", "r²SCAN single point in VASP, and its Bader charges in critic2, 4 runs (160 atoms): 180 to 245 s each on 16 vCPUs (AMD EPYC).", "r²SCAN single points without a core hole and with each, in VASP, from a semilocal warm-up, 5 runs (160 atoms): 252 to 1,153 s each on 16 vCPUs (AMD EPYC, Intel Xeon).", "HSE06 single point without a core hole, in VASP, from a semilocal warm-up, 4 runs (160 atoms): 359 to 660 s each on 16 vCPUs (AMD EPYC, Intel Xeon).", "HSE06 single point with a core hole, in VASP, from a semilocal warm-up, 7 runs (160 atoms): 383 to 760 s each on 16 vCPUs (AMD EPYC, Intel Xeon).", "PBEsol single points without a core hole and with each, in VASP, from a semilocal warm-up, 5 runs (160 atoms): 89 to 460 s each on 16 vCPUs (AMD EPYC, Intel Xeon).", "PBEsol single point without a core hole, in VASP, from a semilocal warm-up (160 atoms): 59 s on 16 vCPUs (Intel Xeon)."]}